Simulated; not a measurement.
{"formula": "ScNbAl2", "space_group": "P4/mmm", "property": "plasma frequency and Fermi velocity", "method": {"name": "r²SCAN", "program": "The DFT code and BoltzTraP2 26.3.1", "known_error": "In our tests on 28 metals, its plasma frequencies missed the measured ones by 13% in the median and were mostly too high, most of all in the magnets Fe and FeSn, at 1.7 and 2.6 times the measured."}, "notes": ["BoltzTraP2 interpolated the bands from 252 irreducible k-points. The sums over the Fermi surface are at 300 K, without spin–orbit coupling. The plasma frequency is Drude's, unscreened. All electrons are taken to have one mean free path λ, which isn't calculated. Correlations that make electrons heavier are left out."], "structure": {"cell": {"a": 4.155, "c": 4.097}, "sites": [["Sc", "1a", 0, 0, 0], ["Nb", "1c", 0.5, 0.5, 0], ["Al", "2e", 0, 0.5, 0.5]], "relaxed_in": "r²SCAN", "starting_structure": "a calculated one from the Alexandria database"}, "values": {"plasma_frequency_eV": 4.73, "rms_fermi_velocity_1e5_m_per_s": 4.55, "resistivity_times_mean_free_path_1e-16_ohm_m2": 10.6, "lowest_plasma_frequency_eV": 4.71, "highest_plasma_frequency_eV": 4.74, "resistivity_times_mean_free_path_along_best_axis_1e-16_ohm_m2": 10.4, "resistivity_times_mean_free_path_along_worst_axis_1e-16_ohm_m2": 10.7}, "ground_state": {"method": "r²SCAN", "program": "dft", "energy_above_hull_meV_per_atom": 107, "magnetic_order": "none"}, "notes_on_the_results": {"notes": ["The plasma frequency is 4.74 eV in the ab plane and 4.71 along c, with a root mean square of 4.73. On their own k-mesh, these sums have 0.73 states per eV and atom at the Fermi level.", "The resistivity times λ is 10.7 × 10⁻¹⁶ Ω m² in the ab plane and 10.4 along c, with a harmonic mean of 10.6."]}, "run_times": {"this_property": ["r²SCAN single point with band energies, 3 runs (4 atoms, 588 k-points): from 5 s (bands at 112 k-points) to 13 s (bands at 320 k-points) on 4 vCPUs, summing to 24 s.", "BoltzTraP2, band interpolation and Boltzmann transport, 2 runs (4 atoms, 5 bands): 6 s (112 irreducible k-points) and 6 s (252 irreducible k-points) on 4 vCPUs (AMD EPYC).", "Together these used 2.4 vCPU-minutes."]}}